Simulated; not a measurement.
{"material": "Pnma SrNbO₃(010) on R-3m PdCoO₂(0001)", "family": "joints between two conductors", "design": {"substrate": "PdCoO2", "film": "SrNbO3", "fit": 1}, "method": "One abrupt interface between two stoichiometric slabs in vacuum, at 0 K, with the film strained to the substrate. Indices are on the axes of each space group's standard setting. Each crystal was relaxed beforehand in r²SCAN+rVV10 in VASP. The learned potential PET-MAD ranked its faces and endings, and with D3 chose the arrangement, and but for magnetic metals and some other magnets set the film's thinning and inner displacements and each slab's far face, which DFT holds as they are. r²SCAN+rVV10 in our DFT code (PAW, 480 eV, dipole correction) relaxed up to 6 Å on each side of the interface, and the same atoms of each slab alone, for up to three pairs of endings. The values are those of the pair with the highest work of separation less the cost of its two cuts, which is the potential's less what the bare slabs gain in DFT.", "check_against_measurements": {"summary": "The works were compared with published values for 30 pairs. The 6 pairs of solid elements, whose values rest on estimated surface energies, were 0.27 J/m² off (root mean square), but the 24 of a metal on a carbide, nitride or boride, mostly measured as liquid drops and then raised by 28% (the median by which the solid metals' calculated surface energies exceed their liquids' measured surface tensions), were 1.3 J/m² too high on average, and their differences hardly beat predicting none (1.15 against 1.26 J/m²). The work functions of 41 faces, nearly all of elements, were 0.31 eV off, and 0.11 eV too low on average. Works between other compounds, and the distance, are unchecked. About a fifth of the library was added after this comparison: most of its magnets, ordered alloys and semimetals, every crystal of over 24 atoms, and those with Pr, Nd or a noble gas.", "properties": {"work of separation": {"bar": "missed, with an error in a change of 1.18 J/m², against a bar of 0.45 and 1.44 for predicting no change", "least_change_taken_as_resolved": "1.45 J/m²"}, "contact potential": {"bar": "missed, with an error in a change of 0.41 eV, against a bar of 0.30 and 0.82 for predicting no change", "least_change_taken_as_resolved": "0.45 eV"}}}, "warnings": ["SrNbO₃ is taken to have no magnetic order, and so has no spin here, whether or not r²SCAN would give it a moment.", "Nothing tests how far the two crystals would react in time, or whether this interface could be grown. Other faces, endings or oxygen contents can give very different values."], "caution": "Some of these results are doubtful; see the notes after them.", "substrate": {"formula": "PdCoO2", "space_group": "R-3m", "lattice_lengths_A": [2.817, 2.817, 17.74], "face": "(0001)", "cells_in_the_ending": 1, "outer_planes_before_relaxing": "O, Co at 1.0 Å, O at 1.9 Å", "on_the_relaxed_bare_face": "each element's outermost atom lies at a depth of 0.0 Å for O, 0.9 Å for Co and 3.8 Å for Pd", "bare_work_function_eV": 7.9}, "film": {"formula": "SrNbO3", "space_group": "Pnma", "lattice_lengths_A": [5.676, 8.051, 5.684], "face": "(010)", "cells_in_the_ending": 1, "outer_planes_before_relaxing": "Sr₂O₂, Nb₂O₄ at 2.0 Å", "on_the_relaxed_bare_face": "each element's outermost atom lies at a depth of 0.0 Å for O, 0.1 Å for Sr and 1.9 Å for Nb", "note": "The lattice lengths are the unstrained crystal's, and the bare levels the strained film's.", "bare_work_function_eV": 2.45}, "fit": "3 cells of SrNbO₃(010) on 14 of PdCoO₂(0001), with [100] along [1-210], in 96.2 Å² and 202 atoms; the film is strained by +4.0% and −4.4% in the plane and −0.4% along its normal", "values": {"work_of_separation_J_per_m2": 4.11, "shortest_distance_across_A": 2.3, "contact_potential_eV": -5.45}, "standard_errors": {"work_of_separation_J_per_m2": 0.02, "contact_potential_eV": 0.1, "shortest_distance_across_A": 0.17}, "definitions": {"work_of_separation_J_per_m2": "The energy to part the interface into two relaxed slabs, with the film still strained.", "shortest_distance_across_A": "The shortest distance between an atom of the substrate and one of the film.", "contact_potential_eV": "The film's work function less the substrate's, on the bare faces that join.", "standard_errors": "Rough allowances for tied endings, a field in a slab, charge in r²SCAN's bands or a semimetal's gap on the k-mesh. They aren't statistical, and leave out the method's own error."}, "search": ["the learned potential PET-MAD, with D3's dispersion, relaxed 64 placings of 4 pairs of endings, and has a work of separation of 3.79 J/m² for this one", "PdCoO₂ ends, before relaxing and in one cell of its face, in O, Co at 1.0 Å, O at 1.9 Å", "SrNbO₃ ends, before relaxing and in one cell of its face, in Sr₂O₂, Nb₂O₄ at 2.0 Å"], "other_endings": ["in the same DFT with SrNbO₃ ending in Nb₂O₄, Sr₂O₂ at 2.1 Å, which ranks 0.03 J/m² behind: contact potential −5.64 eV and work of separation 4.08 J/m², with a bare work function of 2.26 eV for SrNbO₃ and Nb–O nearest across (its joined cell's furthest atom, of Nb, moved 1.07 Å; less sure, for a slab that may have changed form)", "in the same DFT with PdCoO₂ ending in Pd, O at 2.0 Å, Co at 3.0 Å and SrNbO₃ ending in Nb₂O₄, Sr₂O₂ at 2.1 Å, which ranks 0.68 J/m² behind: contact potential −2.24 eV and work of separation 3.45 J/m², with a bare work function of 4.50 eV for PdCoO₂, a bare work function of 2.26 eV for SrNbO₃ and O–Pd nearest across (its joined cell's furthest atom, of O, moved 0.47 Å; less sure, for a slab that may have changed form)", "another pair of endings ties with the first, in this ranking or in the potential's alone, so its values could have come first"], "bonding": "shortest distance across 2.30 Å (Sr–O, the film's atom first); contacts within 1.17 times their covalent radii and 0.7 Å of both atoms' shortest: Sr–O 18.7 per nm² at 2.30–2.95 Å, Sr–Co 2.1 per nm² at 2.87–2.93 Å", "structure": {"cell_A": [[-5.634, 0.0, 0.0], [1.409, -17.077, 0.0], [0.0, 0.0, 36.0]], "symbols": "Pd O Co O Pd O Co O Pd O Co O Pd O Co O Pd O Co O Pd O Co O Pd O Co O Pd O Co O Pd O Co O Pd O Co O Pd O Co O Pd O Co O Pd O Co O Pd O Co O Pd O Co O Pd O Co O Pd O Co O Pd O Co O Pd O Co O Pd O Co O Pd O Co O Pd O Co O Pd O Co O Pd O Co O Pd O Co O Pd O Co O Pd O Co O Pd O Co O O O Nb Nb O O Sr Sr O O O O Nb Nb O O Sr Sr O O O O Nb Nb O O Sr Sr O O O O Nb Nb O O Sr Sr O O O O Nb Nb O O Sr Sr O O O O Nb Nb O O Sr Sr O O O O Nb Nb O O Sr Sr O O O O Nb Nb O O Sr Sr O O O O Nb Nb O O Sr Sr O O", "substrate_atoms": 112, "positions_from_the_learned_potential_A": [[-4.22, -12.18, 6.54], [-4.23, -12.2, 8.6], [-1.41, -13.82, 9.54], [-2.82, -13.01, 10.5], [-2.81, -13.02, 12.48], [-2.81, -13.02, 14.45], [-2.83, -14.63, 15.42], [-1.41, -13.82, 16.35], [0.01, -9.74, 6.54], [-0.0, -9.76, 8.6], [-2.82, -11.38, 9.54], [-4.23, -10.57, 10.5], [-4.22, -10.57, 12.48], [-4.22, -10.57, 14.45], [-4.23, -12.21, 15.38], [-2.8, -11.41, 16.34], [-1.4, -12.18, 6.54], [-1.41, -12.2, 8.6], [-4.23, -13.82, 9.54], [-0.0, -13.01, 10.5], [-0.0, -13.01, 12.47], [-0.0, -13.0, 14.43], [-0.01, -14.63, 15.34], [-4.27, -13.82, 16.36], [-2.81, -9.74, 6.54], [-2.82, -9.76, 8.6], [-0.0, -11.38, 9.54], [-1.41, -10.57, 10.5], [-1.41, -10.57, 12.48], [-1.4, -10.58, 14.45], [-1.4, -12.2, 15.41], [0.03, -11.41, 16.37], [-4.22, -7.3, 6.54], [-4.23, -7.32, 8.6], [-1.41, -8.94, 9.54], [-2.82, -8.13, 10.5], [-2.81, -8.12, 12.49], [-2.81, -8.12, 14.48], [-2.81, -9.77, 15.39], [-1.42, -8.98, 16.37], [0.01, -4.87, 6.54], [-0.0, -4.88, 8.6], [-2.82, -6.5, 9.54], [-4.23, -5.69, 10.5], [-4.23, -5.7, 12.51], [-4.23, -5.71, 14.52], [-4.22, -7.34, 15.47], [-2.8, -6.53, 16.49], [-1.4, -7.3, 6.54], [-1.41, -7.32, 8.6], [-4.23, -8.94, 9.54], [-0.0, -8.13, 10.5], [0.0, -8.13, 12.49], [0.0, -8.13, 14.49], [0.0, -9.78, 15.41], [-4.22, -9.0, 16.39], [-2.81, -4.87, 6.54], [-2.82, -4.88, 8.6], [-0.0, -6.5, 9.54], [-1.41, -5.69, 10.5], [-1.41, -5.69, 12.5], [-1.41, -5.69, 14.5], [-1.41, -7.33, 15.44], [0.01, -6.54, 16.5], [-4.22, -2.43, 6.54], [-4.23, -2.44, 8.6], [-1.41, -4.06, 9.54], [-2.82, -3.25, 10.5], [-2.82, -3.25, 12.5], [-2.83, -3.25, 14.51], [-2.82, -4.89, 15.45], [-1.42, -4.05, 16.42], [-4.22, -17.06, 6.54], [1.41, -17.07, 8.6], [-2.82, -1.62, 9.54], [-4.23, -0.81, 10.5], [-4.23, -0.83, 12.51], [-4.24, -0.83, 14.51], [-4.24, -2.44, 15.49], [-2.83, -1.6, 16.5], [-1.4, -2.43, 6.54], [-1.41, -2.44, 8.6], [-4.23, -4.06, 9.54], [-0.0, -3.25, 10.5], [-0.0, -3.26, 12.51], [-0.01, -3.25, 14.51], [-0.01, -4.89, 15.46], [-4.22, -4.08, 16.43], [-1.4, -17.06, 6.54], [-1.41, -17.07, 8.6], [-0.0, -1.62, 9.54], [-1.41, -0.81, 10.5], [-1.41, -0.81, 12.5], [-1.42, -0.81, 14.49], [-1.42, -2.43, 15.43], [-0.02, -1.6, 16.5], [-2.81, -14.62, 6.54], [-2.82, -14.64, 8.6], [-0.0, -16.26, 9.54], [-1.41, -15.45, 10.5], [-1.42, -15.46, 12.48], [-1.43, -15.47, 14.45], [-1.42, -17.07, 15.44], [-0.01, -16.21, 16.37], [0.01, -14.62, 6.54], [-0.0, -14.64, 8.6], [-2.82, -16.26, 9.54], [-4.23, -15.45, 10.5], [-4.23, -15.46, 12.48], [-4.22, -15.46, 14.45], [1.39, -17.06, 15.43], [-2.82, -16.23, 16.39], [0.03, -4.09, 29.46], [-2.78, -4.1, 28.79], [-4.34, -2.73, 28.86], [-1.2, -5.48, 28.86], [-3.0, -1.26, 28.77], [-0.19, -1.24, 28.78], [-1.53, -2.64, 27.01], [-3.06, -16.96, 27.0], [-4.52, -2.93, 26.96], [-1.03, -5.26, 26.96], [-0.16, -1.22, 24.96], [-2.98, -1.28, 25.34], [-1.24, -5.52, 24.94], [-4.3, -2.67, 24.94], [-2.8, -4.12, 24.9], [0.01, -4.07, 24.57], [-1.5, -2.66, 22.91], [-4.05, -5.52, 22.92], [-4.04, -2.4, 23.02], [-1.94, -0.15, 23.02], [0.04, -4.09, 21.55], [-2.78, -4.1, 21.07], [-4.32, -2.71, 20.91], [-1.22, -5.49, 20.91], [-3.03, -1.26, 20.71], [-0.17, -1.28, 21.15], [-1.44, -2.7, 18.34], [-4.46, -0.26, 18.39], [-4.6, -2.91, 19.11], [-0.96, -5.28, 19.11], [0.97, -15.47, 29.46], [-1.84, -15.48, 28.79], [-3.4, -14.12, 28.86], [-0.26, -16.86, 28.86], [-2.07, -12.64, 28.77], [0.75, -12.63, 28.78], [-0.59, -14.02, 27.01], [-3.53, -11.27, 27.0], [-3.58, -14.32, 26.96], [-0.09, -16.65, 26.96], [0.78, -12.61, 24.96], [-2.04, -12.66, 25.34], [-0.3, -16.91, 24.94], [-3.37, -14.06, 24.94], [-1.86, -15.51, 24.9], [0.95, -15.45, 24.57], [-0.55, -14.01, 22.83], [-3.09, -16.91, 22.89], [-3.14, -13.78, 22.99], [-0.99, -11.5, 22.99], [1.0, -15.49, 21.5], [-1.75, -15.5, 21.13], [-3.34, -14.11, 20.8], [-0.27, -16.91, 20.92], [-2.07, -12.64, 20.67], [0.75, -12.63, 20.87], [-0.15, -14.54, 18.19], [-4.04, -10.7, 18.16], [-3.44, -14.7, 19.11], [0.05, -16.9, 19.11], [0.5, -9.78, 29.46], [-2.31, -9.79, 28.79], [-3.87, -8.42, 28.86], [-0.73, -11.17, 28.86], [-2.53, -6.95, 28.77], [0.28, -6.94, 28.78], [-1.06, -8.33, 27.01], [-4.0, -5.58, 27.0], [-4.05, -8.63, 26.96], [-0.56, -10.96, 26.96], [0.31, -6.92, 24.96], [-2.51, -6.97, 25.34], [-0.77, -11.21, 24.94], [-3.84, -8.36, 24.94], [-2.33, -9.82, 24.9], [0.48, -9.76, 24.57], [-1.05, -8.34, 22.89], [-3.6, -11.26, 22.84], [-3.61, -8.03, 23.02], [-1.51, -5.8, 23.02], [0.5, -9.77, 21.5], [-2.39, -9.76, 21.15], [-3.87, -8.36, 20.93], [-0.8, -11.17, 20.82], [-2.5, -6.95, 20.72], [0.27, -6.9, 21.15], [-1.09, -7.97, 18.42], [-4.16, -5.5, 18.3], [-4.18, -8.37, 19.12], [-0.72, -10.55, 19.13]], "relaxed_positions_A": [[-4.22, -12.18, 6.54], [-4.23, -12.2, 8.6], [-1.41, -13.82, 9.54], [-2.82, -13.01, 10.5], [-2.81, -13.02, 12.48], [-2.81, -13.02, 14.45], [-2.83, -14.63, 15.42], [-1.41, -13.82, 16.36], [0.01, -9.74, 6.54], [-0.0, -9.76, 8.6], [-2.82, -11.38, 9.54], [-4.23, -10.57, 10.5], [-4.22, -10.57, 12.48], [-4.22, -10.57, 14.45], [-4.22, -12.21, 15.38], [-2.79, -11.41, 16.35], [-1.4, -12.18, 6.54], [-1.41, -12.2, 8.6], [-4.23, -13.82, 9.54], [-0.0, -13.01, 10.5], [-0.0, -13.01, 12.47], [0.0, -13.0, 14.43], [-0.01, -14.63, 15.36], [-4.26, -13.81, 16.38], [-2.81, -9.74, 6.54], [-2.82, -9.76, 8.6], [-0.0, -11.38, 9.54], [-1.41, -10.57, 10.5], [-1.4, -10.57, 12.48], [-1.4, -10.57, 14.45], [-1.4, -12.2, 15.4], [0.03, -11.41, 16.39], [-4.22, -7.3, 6.54], [-4.23, -7.32, 8.6], [-1.41, -8.94, 9.54], [-2.82, -8.13, 10.5], [-2.81, -8.12, 12.49], [-2.81, -8.12, 14.48], [-2.81, -9.77, 15.4], [-1.41, -8.98, 16.38], [0.01, -4.87, 6.54], [-0.0, -4.88, 8.6], [-2.82, -6.5, 9.54], [-4.23, -5.69, 10.5], [-4.23, -5.69, 12.51], [-4.23, -5.71, 14.52], [-4.22, -7.34, 15.47], [-2.8, -6.53, 16.49], [-1.4, -7.3, 6.54], [-1.41, -7.32, 8.6], [-4.23, -8.94, 9.54], [-0.0, -8.13, 10.5], [0.0, -8.12, 12.5], [0.01, -8.12, 14.49], [0.01, -9.78, 15.41], [-4.22, -8.99, 16.41], [-2.81, -4.87, 6.54], [-2.82, -4.88, 8.6], [-0.0, -6.5, 9.54], [-1.41, -5.69, 10.5], [-1.41, -5.69, 12.5], [-1.4, -5.69, 14.51], [-1.4, -7.33, 15.44], [0.02, -6.54, 16.51], [-4.22, -2.43, 6.54], [-4.23, -2.44, 8.6], [-1.41, -4.06, 9.54], [-2.82, -3.25, 10.5], [-2.82, -3.25, 12.51], [-2.83, -3.25, 14.51], [-2.81, -4.88, 15.46], [-1.42, -4.05, 16.43], [-4.22, -17.06, 6.54], [1.41, -17.07, 8.6], [-2.82, -1.62, 9.54], [-4.23, -0.81, 10.5], [-4.23, -0.82, 12.51], [-4.24, -0.83, 14.51], [-4.23, -2.44, 15.5], [-2.83, -1.61, 16.51], [-1.4, -2.43, 6.54], [-1.41, -2.44, 8.6], [-4.23, -4.06, 9.54], [-0.0, -3.25, 10.5], [-0.0, -3.25, 12.51], [-0.0, -3.25, 14.51], [-0.0, -4.88, 15.47], [-4.22, -4.07, 16.45], [-1.4, -17.06, 6.54], [-1.41, -17.07, 8.6], [-0.0, -1.62, 9.54], [-1.41, -0.81, 10.5], [-1.41, -0.81, 12.5], [-1.42, -0.81, 14.5], [-1.42, -2.43, 15.45], [-0.02, -1.6, 16.51], [-2.81, -14.62, 6.54], [-2.82, -14.64, 8.6], [-0.0, -16.26, 9.54], [-1.41, -15.45, 10.5], [-1.42, -15.46, 12.48], [-1.43, -15.47, 14.45], [-1.41, -17.07, 15.45], [-0.01, -16.21, 16.39], [0.01, -14.62, 6.54], [-0.0, -14.64, 8.6], [-2.82, -16.26, 9.54], [-4.23, -15.45, 10.5], [-4.23, -15.46, 12.48], [-4.22, -15.46, 14.46], [1.39, -17.06, 15.44], [-2.82, -16.23, 16.4], [0.02, -4.09, 29.51], [-2.79, -4.1, 28.84], [-4.35, -2.73, 28.9], [-1.21, -5.48, 28.9], [-3.01, -1.26, 28.82], [-0.2, -1.24, 28.82], [-1.54, -2.64, 27.06], [-3.07, -16.96, 27.05], [-4.52, -2.93, 27.0], [-1.04, -5.26, 27.0], [-0.17, -1.22, 25.01], [-2.99, -1.28, 25.39], [-1.25, -5.52, 24.98], [-4.31, -2.67, 24.98], [-2.8, -4.12, 24.95], [0.0, -4.06, 24.62], [-1.51, -2.66, 22.95], [-4.06, -5.52, 22.95], [-4.06, -2.4, 23.05], [-1.93, -0.14, 23.05], [0.03, -4.09, 21.54], [-2.78, -4.09, 21.11], [-4.33, -2.7, 20.94], [-1.24, -5.49, 20.94], [-3.04, -1.25, 20.76], [-0.18, -1.29, 21.18], [-1.44, -2.69, 18.37], [-4.47, -0.28, 18.38], [-4.58, -2.89, 19.13], [-0.99, -5.29, 19.13], [0.96, -15.47, 29.51], [-1.85, -15.48, 28.84], [-3.41, -14.11, 28.9], [-0.27, -16.86, 28.9], [-2.07, -12.64, 28.82], [0.74, -12.63, 28.82], [-0.6, -14.02, 27.06], [-3.54, -11.27, 27.05], [-3.58, -14.32, 27.0], [-0.1, -16.65, 27.0], [0.77, -12.61, 25.01], [-2.05, -12.66, 25.39], [-0.31, -16.9, 24.98], [-3.37, -14.06, 24.98], [-1.86, -15.51, 24.95], [0.94, -15.45, 24.62], [-0.55, -14.0, 22.86], [-3.1, -16.9, 22.92], [-3.16, -13.79, 23.03], [-0.99, -11.48, 23.03], [0.99, -15.48, 21.49], [-1.76, -15.5, 21.16], [-3.35, -14.1, 20.83], [-0.28, -16.91, 20.94], [-2.08, -12.63, 20.76], [0.74, -12.63, 20.9], [-0.16, -14.52, 18.22], [-4.05, -10.71, 18.17], [-3.43, -14.66, 19.13], [0.04, -16.91, 19.14], [0.49, -9.78, 29.51], [-2.32, -9.79, 28.84], [-3.88, -8.42, 28.9], [-0.74, -11.17, 28.9], [-2.54, -6.95, 28.82], [0.27, -6.93, 28.82], [-1.07, -8.33, 27.06], [-4.01, -5.57, 27.05], [-4.05, -8.63, 27.0], [-0.57, -10.95, 27.0], [0.3, -6.91, 25.01], [-2.52, -6.97, 25.39], [-0.78, -11.21, 24.98], [-3.84, -8.36, 24.98], [-2.33, -9.81, 24.95], [0.47, -9.76, 24.62], [-1.05, -8.36, 22.92], [-3.6, -11.26, 22.87], [-3.63, -8.04, 23.05], [-1.5, -5.79, 23.06], [0.49, -9.78, 21.5], [-2.39, -9.76, 21.18], [-3.87, -8.36, 20.95], [-0.81, -11.16, 20.84], [-2.52, -6.95, 20.77], [0.25, -6.9, 21.18], [-1.09, -7.95, 18.43], [-4.16, -5.51, 18.3], [-4.19, -8.35, 19.14], [-0.74, -10.58, 19.14]], "largest_force_eV_per_A": 0.062}, "notes_on_the_results": {"warnings": ["The crystals have begun to react or mix, and the values include that. These atoms have lost at least half of their shortest bonds to their own crystal, and are bonded to the other: 2 Sr of SrNbO₃ (from O to O).", "In the joined cell, through much of the slab of SrNbO₃, some distances between neighbours have changed by about 0.4 Å beyond any strain, so it may no longer have the structure that is named."]}, "run_times": ["structure search with the learned potential PET-MAD and D3 (202 atoms): 645 s on 16 vCPUs (AMD EPYC).", "r²SCAN+rVV10 relaxation of a slab in our DFT code, 6 runs (90 to 202 atoms): 569 to 7,480 s each on 16 vCPUs (AMD EPYC, Intel Xeon).", "r²SCAN+rVV10 single point of a slab in our DFT code, 4 runs (90 to 202 atoms): 225 to 3,777 s each on 16 vCPUs (AMD EPYC).", "r²SCAN+rVV10 relaxation of a slab in our DFT code, 3 runs (112 to 202 atoms): 227 to 1,072 s each on 16 vCPUs (AMD EPYC).", "r²SCAN+rVV10 single point of a slab in our DFT code, 3 runs (112 to 202 atoms): 161 to 430 s each on 16 vCPUs (AMD EPYC)."]}